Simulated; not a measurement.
{"material": "amorphous Ti₈₆La₁₄ oxide", "nominal_atomic_percent": {"La": 4.78, "O": 65.87, "Ti": 29.35}, "how_its_cells_were_made": "The learned potential PET-MAD-S 1.6 cooled 6 melts of about 99 atoms (starting temperature 2800 to 3200 K) at 62 to 71 K/ps, with its pressure corrected to DFT's, to 45% of their starting temperature, and then to 300 K in a few ps. VASP, in r²SCAN+rVV10 without spin, then relaxed each glass's atoms and volume at 0 K. Springs kept the hot anions from pairing. So fast a quench leaves more disorder than a real glass has, and the composition may really crystallise or unmix.", "cell": "Number 5 of 6. One cell's values scatter about the glass's.", "atoms_in_the_cell": {"La": 6, "O": 67, "Ti": 29}, "structure": {"method": "A learned potential's quench, last relaxed in r²SCAN+rVV10 by our DFT code.", "cubic_cell_side_angstrom": 10.633, "positions_angstrom": {"La": [[1.97, 10.22, 6.19], [10.23, 6.91, 5.71], [0.93, 3.28, 6.49], [6.26, 1.41, 6.71], [4.7, 7.27, 0.76], [0.76, 2.87, 0.73]], "O": [[4.99, 0.66, 2.66], [0.6, 8.81, 4.67], [2.15, 7.88, 7.2], [0.98, 9.12, 10.49], [2.17, 1.47, 7.63], [3.48, 8.75, 9.38], [2.94, 6.56, 2.48], [4.79, 8.38, 6.98], [7.8, 6.94, 0.61], [3.58, 8.48, 4.62], [0.25, 7.02, 8.64], [9.87, 5.0, 7.17], [8.79, 9.37, 1.7], [5.99, 9.78, 10.4], [0.33, 4.75, 4.47], [8.61, 0.7, 6.64], [3.44, 9.09, 2.03], [4.6, 2.99, 2.08], [0.46, 1.21, 5.46], [8.82, 7.71, 3.6], [9.13, 3.12, 5.55], [6.18, 4.3, 5.95], [3.77, 0.4, 0.22], [3.28, 0.31, 4.36], [10.24, 0.74, 0.86], [1.17, 9.64, 2.45], [7.2, 1.26, 1.75], [0.09, 9.9, 7.98], [4.38, 5.15, 10.21], [7.38, 1.39, 4.48], [6.54, 4.44, 0.69], [4.16, 6.02, 7.62], [7.12, 3.82, 3.39], [8.83, 3.08, 0.35], [4.52, 0.36, 8.14], [2.18, 1.38, 2.04], [3.25, 3.0, 9.98], [6.38, 6.39, 2.6], [1.97, 6.75, 4.74], [5.94, 9.88, 5.05], [7.62, 3.16, 7.92], [1.73, 4.46, 2.23], [6.05, 8.87, 2.46], [5.76, 2.03, 10.2], [4.24, 3.24, 7.47], [0.51, 7.29, 2.41], [9.42, 10.6, 3.72], [5.96, 7.53, 9.33], [8.87, 0.64, 9.26], [8.49, 8.58, 6.28], [1.72, 4.72, 8.46], [10.4, 2.99, 8.88], [4.99, 2.32, 4.73], [0.26, 5.13, 0.17], [2.68, 3.16, 4.43], [7.53, 6.29, 7.5], [8.3, 5.46, 4.97], [8.69, 5.33, 9.56], [6.78, 9.8, 7.68], [8.68, 8.54, 9.11], [6.12, 7.06, 5.14], [9.61, 2.39, 3.02], [1.54, 0.86, 10.01], [9.23, 5.08, 2.28], [4.46, 5.13, 4.18], [2.75, 4.97, 5.95], [2.31, 6.79, 10.55]], "Ti": [[4.99, 3.52, 0.4], [7.88, 4.69, 6.74], [6.5, 8.48, 6.1], [5.61, 0.57, 0.7], [5.14, 9.22, 8.68], [2.44, 5.11, 3.92], [8.95, 0.85, 2.12], [2.18, 8.16, 3.31], [8.27, 4.89, 0.73], [4.77, 9.66, 3.63], [8.73, 2.49, 9.24], [10.11, 8.97, 3.08], [10.61, 10.53, 9.71], [10.57, 5.28, 8.9], [3.42, 1.82, 3.35], [7.71, 7.05, 9.28], [3.4, 7.03, 6.26], [6.36, 5.5, 4.12], [1.79, 7.95, 9.26], [6.36, 2.2, 3.31], [8.71, 9.74, 7.67], [2.21, 10.38, 1.07], [7.64, 7.94, 2.19], [3.24, 1.39, 9.07], [9.32, 4.15, 3.86], [1.32, 6.06, 1.37], [9.33, 1.34, 5.08], [3.54, 4.63, 8.61], [4.35, 3.88, 5.66]]}}, "density": {"method": "The volume that VASP's r²SCAN+rVV10 gave after the learned potential's quench.", "known_error": "It was 4% from the measured density (root mean square) in 45 oxide glasses and dense films.", "g_per_cm3": 4.55}, "thermal_conductivity": {"method": "Calculated by the harmonic theory of Allen and Feldman, in r²SCAN+rVV10 without spin, by our plane-wave PAW DFT code. That relaxed the cell's atoms again at its volume, to 0.003 eV/Å, and found its force constants by perturbation theory, at 500 eV and Γ. They were interpolated to 4×4×4 wavevectors, with the long-ranged forces of the Born charges. A mode's diffusivity sums its couplings to the others by the heat flux, and we gave that sum's delta function a Gaussian's standard deviation of 1.2 meV, which is four spacings of the lower half of the modes. The modes have Bose–Einstein statistics, and the structure is frozen at every temperature. Anharmonicity, the long free paths of sound waves, any electrons' heat and a film's interfaces are left out.", "known_error": "It usually reads low, and it failed its check on films. For about 55 bulk oxide glasses at room temperature, it gave a median 0.8 of the measured value, and 0.65 to 1.1 for eight in ten. About a quarter of those were measured as diffusivities, which we multiplied by our own heat capacities. For 19 oxide and nitride films the median was 0.8 too, but that range was 0.5 to 1.6, and it predicted the changes between one laboratory's films no better than assuming none. In–Zn and In–Ga–Zn oxides read 0.45 to 0.75, and no oxide of Hf or Zr could be checked. Other temperatures are nearly unchecked, and the cold values can be much lower still, as Si₃N₄'s was at 100 K.", "at_300_k_w_per_m_k": 1.11, "along_x_y_and_z_at_300_k_w_per_m_k": [1.07, 1.17, 1.09], "by_temperature_w_per_m_k": {"100 K": 0.503, "150 K": 0.736, "200 K": 0.905, "250 K": 1.03, "300 K": 1.11, "400 K": 1.22, "500 K": 1.28, "600 K": 1.32}}, "dielectric_response": {"method": "Perturbation theory in r²SCAN+rVV10 by our DFT code, on a shifted 2×2×2 mesh, with the ions' part from the harmonic modes at Γ. One soft mode can dominate that part in a cell.", "known_error": "These weren't themselves checked against measurements. In 356 oxide cells both constants were a median 2% above those of a method in VASP, whose static constant erred by about 25% against measured oxides. That one was 1.6 to 1.8 times too high for five of nine films with much La or Zr, and only 0.4 to 0.6 of the four highest measured constants, those of Nb₂O₅, SrTa₂O₆, LaLuO₃ and a bismuth borate.", "electronic_dielectric_constant": 5.41, "static_dielectric_constant": 34.5, "mean_born_charges_e": {"La": 4.5, "O": -2.67, "Ti": 5.23}}, "run_times": ["r²SCAN+rVV10 relaxation, perturbation theory with a field and Allen–Feldman sums in our DFT code (102 atoms): 588 s on 16 vCPUs (AMD EPYC)."]}